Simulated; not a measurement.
{"material": "amorphous Al₃₂Mg₂₉Si₂₃Sc₁₆ oxide", "family": "silicate, aluminate and oxynitride glasses", "design": {"Al": 32, "Mg": 29, "Sr": 0, "La": 0, "Y": 0, "Sc": 16, "Ta": 0, "Ti": 0, "nitrogen": 0}, "nominal_atomic_percent": {"Al": 12.96, "Mg": 11.74, "Si": 9.31, "Sc": 6.48, "O": 59.51}, "method": "A learned potential (a NEP fitted to r²SCAN) cooled 16 melts of about 400 atoms from 3578 K at 7 K/ps in LAMMPS. Anions were kept from pairing in the melts, and any percentage of N in the name is of the anions. The densities and neighbours are the potential's, at 300 K, over the 16 that stayed amorphous. The mean coordination counts the anions around a cation, which lie within 2.4 Å of Al, 2.7 Å of Mg, 2.75 Å of Sc and 2.1 Å of Si. The neighbours are counted in the same way. The rest are means over small cells, which the potential quenched faster. r²SCAN in the DFT code relaxed the atoms without spin, in a cell whose volume the potential had set, and HSE06 was run on the result. A gap lies between a cell's highest filled and lowest empty levels at Γ, so tail and defect states count. The formation energy is from the elements' crystals and O₂ and N₂ molecules, with no correction. The quench is many orders of magnitude faster than any real melt's, and the glass has no hydrogen or pores, so a deposited film may be denser or lighter. This composition may crystallise or unmix when it is really melted.", "check_against_measurements": {"summary": "This method's density was compared with 56 measurements on bulk silicate, aluminate and oxynitride glasses, of which 23 were new after the potential's last refit. It was 4% low on average and 11% low at worst, in the only glass with Ta, and a change between two glasses was off by 3.7% (root mean square). Only one glass had Ti, and every one with nitrogen also had Mg, Sr, Sc, Y or La. The number density is the same quantity over the known mean mass, so it has the same errors. No deposited film was compared, and nor was any gap, formation energy or coordination number.", "properties": {"density": {"bar": "met", "least_change_taken_as_resolved": "8%"}, "number density": {"bar": "met", "least_change_taken_as_resolved": "8%"}}}, "density_g_per_cm3": {"mean": 2.916, "standard_error": 0.007}, "atoms_per_nm3": {"mean": 82.063, "standard_error": 0.185}, "mean_coordination": {"mean": 4.627, "standard_error": 0.01}, "formation_energy_ev_per_atom": {"mean": -3.112, "standard_error": 0.007}, "r2scan_gap_ev": {"mean": 4.188, "standard_error": 0.116}, "hse06_gap_ev": {"mean": 5.27, "standard_error": 0.11}, "each_glass_density_g_per_cm3": [2.934, 2.936, 2.964, 2.917, 2.91, 2.931, 2.897, 2.869, 2.952, 2.922, 2.893, 2.924, 2.932, 2.907, 2.89, 2.877], "neighbours": {"Al": {"O": {"number": 4.254, "distance_angstrom": 1.802}}, "Mg": {"O": {"number": 4.896, "distance_angstrom": 2.096}}, "Sc": {"O": {"number": 5.778, "distance_angstrom": 2.163}}, "Si": {"O": {"number": 4.007, "distance_angstrom": 1.637}}}, "small_cells": {"asked": 6, "relaxed": 6, "with_hse06": 6, "whose_relaxation_ended_early": 0, "with_crystalline_order": 0}, "run_times": ["a learned potential's quench at 7 K/ps in LAMMPS, 4 melts to a run, 4 runs (400 to 403 atoms): 5,198 to 5,277 s each on 4 vCPUs (AMD EPYC).", "a learned potential's quench of 6 small cells in LAMMPS (79 atoms): 226 s on 4 vCPUs (AMD EPYC).", "r²SCAN relaxation, 6 runs (79 to 84 atoms): 14 to 38 s each on 16 vCPUs (AMD EPYC).", "r²SCAN single point, 6 runs (79 to 84 atoms): 8 to 24 s each on 16 vCPUs (AMD EPYC, Intel Xeon).", "HSE06 single point, 6 runs (79 to 84 atoms): 30 to 86 s each on 16 vCPUs (AMD EPYC, Intel Xeon)."]}